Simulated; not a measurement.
{"formula": "Ta2PtSe6", "space_group": "C2/m", "property": "one free layer's structure and bands, and the energy to peel it off the crystal", "method": {"name": "r²SCAN+rVV10", "program": "dft", "known_error": "In our tests its exfoliation energies lay within the wide scatter of measurements for three crystals and 35% under the one measurement for a fourth, and of gapless layers only graphene has been compared, whose work function it put 0.3 eV too low."}, "notes": ["The layer's values leave out spin–orbit coupling.", "The shortest contact between the crystal's layers is Se–Se.", "The layer was relaxed with about 14 Å of vacuum between its images, keeping its symmetry, and wasn't tested for distortions or unstable vibrations. Its cell is converged to about 0.3% by its stress, with any steps made between relaxations in fixed cells.", "The space group and the ground state are the bulk crystal's, as are the sizes of the errors in the later notes, though their warnings about the method hold for the layer too."], "caution": "Some of these results are doubtful; see the notes after them.", "structure": {"free_layer": {"layer_group_in_its_standard_setting": "c2/m11", "cell": {"a": 3.389, "b": 9.624, "gamma": 100.14}, "columns": ["element", "x", "y", "height_Å"], "atoms": [["Pt", 0.0, 0.0, 0.0], ["Ta", 0.3516, 0.7032, -0.443], ["Ta", 0.6484, 0.2968, 0.443], ["Se", 0.9205, 0.841, -1.936], ["Se", 0.1068, 0.2136, -1.384], ["Se", 0.7579, 0.5158, -1.358], ["Se", 0.2421, 0.4843, 1.358], ["Se", 0.8932, 0.7864, 1.384], ["Se", 0.0795, 0.159, 1.936]], "relaxed_in": "r²SCAN+rVV10"}, "bulk_crystal": {"cell": {"a": 12.626, "b": 3.389, "c": 10.492, "beta": 116.66}, "sites": [["Pt", "2a", 0, 0, 0], ["Ta", "4i", 0.3205, 0, 0.71], ["Se", "4i", 0.0073, 0, 0.2382], ["Se", "4i", 0.2171, 0, 0.1262], ["Se", "4i", 0.3391, 0, 0.4594]], "relaxed_in": "r²SCAN+rVV10", "starting_structure": "a calculated one, made by putting other elements into a structure from the Materials Project or the Crystallography Open Database and relaxing it with the learned potential PET-OMat"}}, "values": {"exfoliation_energy_meV_per_Å2": 22.5, "exfoliation_energy_meV_per_atom": 81, "layer_band_gap_eV": 0.0, "layer_states_at_fermi_level_per_eV_per_atom": 0.16, "layer_band_overlap_eV": 0.46, "layer_work_function_eV": 5.2, "layer_magnetic_order": "none", "layer_thickness_between_outermost_nuclei_Å": 3.87, "layer_strain_when_freed_percent": {"least": -0.4, "greatest": 0.0}, "layer_spacing_in_the_crystal_Å": 6.22, "shortest_contact_between_layers_Å": 3.54}, "ground_state": {"method": "r²SCAN+rVV10", "program": "dft", "energy_above_hull_meV_per_atom": 0, "magnetic_order": "none"}, "notes_on_the_results": {"notes": ["The layer's bands overlap only slightly, and the method makes gaps too narrow, so the real layer may have one.", "The remaining notes are on the crystal's structure and ground state.", "The crystal's relaxation moved far from the starting structure."]}, "run_times": {"this_property": ["r²SCAN+rVV10 single point, 15 runs (9 atoms): from 7 s (96 k-points, cell with vacuum) to 43 s (1,056 k-points) on 16 vCPUs (AMD EPYC), summing to 6.8 min.", "r²SCAN+rVV10 relaxation in a fixed cell, 4 runs (9 atoms, 96 k-points, cell with vacuum): from 16 s (4 steps) to 26 s (5 steps) on 16 vCPUs (AMD EPYC), summing to 86 s.", "r²SCAN+rVV10 single point with band energies, 2 runs (9 atoms, 96 k-points, cell with vacuum): 16 s (bands at 114 k-points) and 17 s (bands at 28 k-points) on 16 vCPUs (AMD EPYC).", "Together these used 2.3 vCPU-hours."]}}